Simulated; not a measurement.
{"formula": "Sr2Co3O8", "space_group": "P-1", "property": "band gap", "method": {"name": "HSE06, without phonons or spin–orbit coupling", "program": "dft", "known_error": "In our tests on 44 magnetic insulators of 3d metals, HSE06 missed the measured gap, mostly an edge of absorption, by 0.7 eV on average, and was usually too wide."}, "notes": ["The least direct gap is taken within one spin.", "Excitations within a partly filled d shell can absorb light far below this gap.", "Coordinates of k are in the reciprocal axes of the conventional cell.", "The remaining notes are on the crystal's structure and ground state.", "r²SCAN+U can choose the wrong magnetic order, or give one to a crystal that really has none.", "With a U, an order of the d orbitals can distort a crystal far more than it really does."], "caution": "The crystal's structure or ground state is in some doubt; see the notes after the results.", "values": {"band_gap_eV": 2.57, "gap_type": "indirect", "valence_top_at": "zone-boundary point k = (0.5, 0, −0.5)", "conduction_bottom_at": "zone-boundary point k = (0.5, 0, 0)", "least_direct_gap_eV": 2.69, "least_direct_gap_at": "zone-boundary point k = (0.5, 0, −0.5)", "sizes_of_the_largest_moments_within_atomic_spheres_μB": {"Co": 0.93, "O": 0.12}}, "structure": {"cell": {"a": 4.981, "b": 5.789, "c": 6.341, "alpha": 115.2, "beta": 106.97, "gamma": 90.52}, "sites": [["Sr", "2i", 0.1788, 0.7202, 0.4477], ["Co", "1a", 0, 0, 0], ["Co", "2i", 0.4961, 0.2542, 1], ["O", "2i", 0.1101, 0.6929, 0.8268], ["O", "2i", 0.1257, 0.1282, 0.8154], ["O", "2i", 0.3981, 0.0813, 0.1831], ["O", "2i", 0.4771, 0.5818, 0.1985]], "relaxed_in": "r²SCAN+U (U = 2.3 eV on Co)", "starting_structure": "a guess, made by putting other elements into another crystal's structure, and relaxing or resizing it with learned potentials"}, "ground_state": {"method": "r²SCAN+U", "program": "dft", "energy_above_hull_meV_per_atom": 70, "band_gap_eV": 1.49, "magnetic_order": "ferrimagnetic", "kind_of_order_is_decided_in_this_method": false}, "notes_on_the_results": {"notes": ["Both edges belong to the minority spin.", "The remaining notes are on the crystal's structure and ground state.", "The crystal's relaxation began in space group C2/m with 13 atoms in the primitive cell, and didn't keep that symmetry.", "Learned potentials relaxed some other structures of this formula and put them higher, and DFT didn't calculate them, so one may still be lower.", "The magnetic order is undecided, since the lowest states are too close to rank with confidence.", "The gap depends on the order: in r²SCAN+U and on the same k-points, another state, with opposed spins and no net moment, has a gap that is 0.11 eV wider."]}, "run_times": {"this_property": ["HSE06 single point with band energies (13 atoms, 48 k-points, bands at 5 k-points, spin-polarised): 73 s on 16 vCPUs (AMD EPYC)."]}}